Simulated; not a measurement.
{"formula": "MgV2Br6", "space_group": "C2/m", "property": "band gap", "method": {"name": "HSE06, without phonons or spin–orbit coupling", "program": "dft", "known_error": "In our tests on 44 magnetic insulators of 3d metals, HSE06 missed the measured gap, mostly an edge of absorption, by 0.7 eV on average, and was usually too wide."}, "notes": ["Whether the gap is direct is judged in the zone of the magnetic cell, which is twice as large as the crystal's primitive cell and folds its bands.", "Excitations within a partly filled d shell can absorb light far below this gap.", "The remaining notes are on the crystal's structure and ground state.", "r²SCAN+U+rVV10 can choose the wrong magnetic order, or give one to a crystal that really has none."], "caution": "The crystal's structure or ground state is in some doubt; see the notes after the results.", "structure": {"cell": {"a": 14.112, "b": 3.784, "c": 9.054, "beta": 105.44}, "sites": [["Mg", "2a", 0, 0, 0], ["V", "4i", 0.333, 0, 0.6659], ["Br", "4i", 0.0315, 0, 0.3038], ["Br", "4i", 0.3025, 0, 0.3646], ["Br", "4i", 0.3635, 0, 0.9678]], "relaxed_in": "r²SCAN+U+rVV10 (U = 1 eV on V)", "starting_structure": "a calculated one from the Alexandria database"}, "values": {"band_gap_eV": 4.11, "gap_type": "direct", "least_direct_gap_eV": 4.11, "sizes_of_the_largest_moments_within_atomic_spheres_μB": {"V": 2.58}}, "ground_state": {"method": "r²SCAN+U+rVV10", "program": "dft", "energy_above_hull_meV_per_atom": 0, "band_gap_eV": 3.08, "magnetic_order": "antiferromagnetic"}, "notes_on_the_results": {"notes": ["The remaining notes are on the crystal's structure and ground state.", "In its magnetic order, a distortion strains the crystal by up to 0.3% and shifts atoms by up to 0.02 Å, which is averaged out in the structure that is given."]}, "run_times": {"this_property": ["HSE06 single point with band energies (18 atoms, 12 k-points, bands at 7 k-points, spin-polarised): 35 s on 16 vCPUs (AMD EPYC)."]}}